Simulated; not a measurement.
{"formula": "CePuH2Cl4", "space_group": "P-6m2", "property": "band gap", "method": {"name": "HSE06, without phonons or spin–orbit coupling", "program": "dft", "known_error": "We have no test on such magnets, and in our tests on four magnetic dioxides of actinides HSE06 missed the measured gap by 0.3 eV on average."}, "notes": ["Whether the gap is direct is judged in the zone of the magnetic cell, which is twice as large as the crystal's primitive cell and folds its bands.", "Spin–orbit coupling, which is left out, splits a partly filled f shell, and may change this gap markedly.", "The remaining notes are on the crystal's structure and ground state.", "r²SCAN leaves the 4f electron of trivalent Ce at the Fermi level, which can make an insulator a metal. A partly filled 4f shell has several states in r²SCAN, and a calculation can end in one that is up to 0.1 eV per atom above the lowest.", "A partly filled 5f shell has several states in r²SCAN, and a calculation can end in one that is up to 0.1 eV per atom above the lowest, with another gap and another ranking of the magnetic orders.", "r²SCAN puts the filled 5f levels of plutonium too high and the empty ones too low, so the real gap may be much wider than r²SCAN's, as it was by 1.5 to 2 eV in our tests of three dioxides.", "r²SCAN+rVV10 can choose the wrong magnetic order, or give one to a crystal that really has none."], "caution": "The crystal's structure or ground state is in some doubt; see the notes after the results.", "structure": {"cell": {"a": 3.92, "c": 12.858}, "sites": [["Ce", "1a", 0, 0, 0], ["Pu", "1b", 0, 0, 0.5], ["H", "1c", "1/3", "2/3", 0], ["H", "1f", "2/3", "1/3", 0.5], ["Cl", "2h", "1/3", "2/3", 0.3637], ["Cl", "2i", "2/3", "1/3", 0.1392]], "relaxed_in": "r²SCAN+rVV10", "starting_structure": "a calculated one from the Open Quantum Materials Database"}, "values": {"band_gap_eV": 3.36, "gap_type": "indirect", "least_direct_gap_eV": 3.45, "band_gap_with_spin_orbit_eV": null}, "ground_state": {"method": "r²SCAN+rVV10", "program": "dft", "energy_above_hull_meV_per_atom": 22, "band_gap_eV": 0.35, "band_gap_with_spin_orbit_eV": 0.46, "magnetic_order": "antiferromagnetic"}, "notes_on_the_results": {"notes": ["HSE06 with spin–orbit coupling isn't set up here for magnets. The change that the coupling makes in r²SCAN+rVV10 would leave a gap of 3.47 eV, but what it does to this partly filled shell there needn't hold in HSE06.", "The remaining notes are on the crystal's structure and ground state.", "The ground state's moments on plutonium are the spins alone, without the orbital moments that spin–orbit coupling brings. The real moments on plutonium, and their order, may be quite different, or they may vanish.", "A distortion to a lower symmetry strains the crystal by up to 0.2% and shifts atoms by up to 0.02 Å, which is averaged out in the structure that is given."]}, "run_times": {"this_property": ["HSE06 single point with band energies, with its SCF unconverged, 2 runs (16 atoms, 30 k-points, bands at 7 k-points, spin-polarised): 2.2 to 4.3 min each on 16 vCPUs (Intel Xeon).", "PBEsol+U single point, 2 runs (16 atoms, 8 k-points, spin-polarised): 41 to 45 s each on 4 vCPUs (Intel Xeon).", "PBEsol+U single point (16 atoms, 8 k-points, spin-polarised): 92 s on 16 vCPUs (Intel Xeon).", "PBEsol+U search for the lowest filling of the orbitals (16 atoms, 8 k-points, spin-polarised, light settings): 5.8 min on 4 vCPUs (Intel Xeon).", "HSE06 single point with band energies (16 atoms, 30 k-points, bands at 7 k-points, spin-polarised): 14 min on 16 vCPUs (Intel Xeon).", "Together these used 6.4 vCPU-hours."]}}